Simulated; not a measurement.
{"formula": "Mg3N2", "space_group": "Ia-3", "property": "point defect", "of": {"defect": "N vacancy", "site": ["N", "8a", 0, 0, 0]}, "method": {"name": "DD-RSH-CAM supercell at one k-point, with the atoms held where r²SCAN left them after a search in PBEsol, and corrected for its size", "program": "VASP 6.6.1, with our DFT code for the band gap and the permittivities, and pydefect 0.10.1 for the correction", "known_error": "Seven anion vacancies' levels were 0.2 eV from measured ones on average."}, "notes": ["A shallow level's depth isn't the hybrid's own, since the model takes its mass and permittivity from the study in r²SCAN.", "The remaining notes are on the crystal's structure and ground state.", "The gap in r²SCAN is typically 20 to 30% too narrow, by our tests."], "caution": "Some of these results are doubtful; see the notes after them.", "values": {"host_band_gap_eV": 3.34, "stable_charges": [3, 2, 1, 0], "transition_levels": [{"charges": "+3/+2", "above_valence_band_eV": 0.7, "below_conduction_band_eV": 2.64}, {"charges": "+2/+1", "above_valence_band_eV": 1.41, "below_conduction_band_eV": 1.93}, {"charges": "+1/0", "above_valence_band_eV": 3.31, "below_conduction_band_eV": 0.03, "kind": "shallow donor"}]}, "structure": {"cell": {"a": 9.932}, "sites": [["Mg", "48e", 0.0978, 0.139, 0.6323], ["N", "8a", 0, 0, 0], ["N", "24d", 0.2808, 0, 0.25]], "relaxed_in": "r²SCAN", "starting_structure": "a calculated one from the Materials Project"}, "ground_state": {"method": "r²SCAN", "program": "our DFT code", "energy_above_hull_meV_per_atom": 0, "magnetic_order": "none"}, "notes_on_the_results": {"notes": ["Charges from +3 to −1 were calculated, in a supercell of 80 atoms whose images lie 9.9 Å apart. There, at one mean-value k-point, away from Γ, VASP relaxed eleven defect structures with PBEsol, and then, with r²SCAN, the best at each charge that the defect held. A relaxation stops, often at its first step in the second functional, once it is predicted to gain under 4 meV more in the first or 8 meV in the second, and that gain is counted. One that runs out of steps may have up to 50 meV left. The size correction (after Kumagai and Oba) uses a static permittivity of 9.7. Of two sites it is on the one that is lowest at a charge of +3, by 0.21 eV in PBEsol. Its other charges were started only there, and on another site its levels may differ.", "VASP then ran DD-RSH-CAM on five of the defect's structures and on the perfect cell, with the atoms held. Those are the states that were stable in r²SCAN or might become so, and the hybrid hasn't tested any other charge. The valence-band top is the perfect cell's highest level, moved by r²SCAN's step from its k-point to the true top, and the gap of 3.3 eV is DD-RSH-CAM's by our DFT code. DD-RSH-CAM's share of exact exchange falls from 100% at short range to 20% at long range, which is the inverse of the crystal's electronic permittivity, and is half way between at 0.4 Å.", "As the Fermi level rises through the gap, the defect's charge goes from +3 to +2, then +1, then 0. (+3/+2) lies 0.70 eV above the valence-band top and 2.64 eV below the conduction-band bottom. (+2/+1) lies 1.41 eV above the valence-band top and 1.93 eV below the conduction-band bottom. (+1/0) is shallow: no deeper state of its electron was found, and a hydrogen-like model with a calculated band mass of 0.22 free-electron masses binds it by roughly 0.032 eV. No negative state was found to be stable in the gap (though the crossing (+1/−1) lies only 0.41 eV inside the conduction band).", "Counting from the valence-band top, the study from r²SCAN's energies, in HSE06's gap of 2.8 eV, has (+3/+2) at 0.29 eV; (+2/+1) at 1.09 eV; (+1/0) shallow, about 0.032 eV from the conduction-band bottom by a hydrogen-like model. That puts (+3/+2) 2.46 eV and (+2/+1) 1.66 eV below HSE06's conduction-band bottom.", "At a charge of +3, its 6 nearest Mg (at first 2.14 Å away) move about 0.35 Å outwards. At a charge of +2, with one unpaired electron, its 6 nearest Mg (at first 2.14 Å away) move about 0.25 Å outwards. At a charge of +1, its 6 nearest Mg (at first 2.14 Å away) move about 0.15 Å outwards.", "No search was made for a distortion that traps its electron on the host's atoms, and one so light is taken to stay free."]}, "run_times": {"this_property": ["Our DFT code, r²SCAN DFPT permittivity and Born charges with their ground state (40 atoms, 32 k-points, 32-point k-mesh for the density and further k-points of its own for the field's response): 37 s on 16 vCPUs (AMD EPYC).", "Our DFT code, RPA@r²SCAN dielectric matrix at one q-point with its ground state (40 atoms, 1 k-point, 2,043 empty bands, 150 eV screening cutoff): 60 s on 16 vCPUs (AMD EPYC).", "Our DFT code, DD-RSH-CAM single point (40 atoms, 3×3×3 k-mesh): 71 s on 16 vCPUs (AMD EPYC).", "Our DFT code, DD-RSH-CAM's screened stand-in single point with band energies (40 atoms, 3×3×3 k-mesh, bands at 1 k-point): 87 s on 16 vCPUs (AMD EPYC).", "Our DFT code, r²SCAN single point (40 atoms, 3×3×3 k-mesh): 6 s on 4 vCPUs (Intel Xeon).", "Our DFT code, HSE06 single point with band energies (40 atoms, 3×3×3 k-mesh, bands at 1 k-point): 51 s on 16 vCPUs (AMD EPYC).", "Our DFT code, r²SCAN single point with band energies (40 atoms, 32 k-points, bands at 4 k-points): 11 s on 4 vCPUs (Intel Xeon).", "Our DFT code, r²SCAN DFPT Γ-point phonons, permittivity and Born charges with their ground state (40 atoms, 32 k-points, 32-point k-mesh for the density and further k-points of its own for the field's response): 98 s on 16 vCPUs (AMD EPYC).", "pydefect, finite-size charge corrections, 17 runs: 2 to 3 s each on 4 vCPUs, summing to 43 s.", "Its runs, timed or not, include those on the perfect crystal, and the semilocal search for the defect's structures."]}}